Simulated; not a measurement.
{"formula": "Rb3Tl3MgBr8", "space_group": "R-3m", "property": "refractive index and optical absorption", "method": {"name": "r²SCAN+rVV10 by independent particles, moved to HSE06's gap, without excitons, local fields, phonons or spin–orbit coupling", "program": "dft", "known_error": "In our tests on 54 crystals with direct gaps over 1.2 eV, it missed the refractive index measured below the gap by 3% on average, while Abbe numbers were about a quarter too high, and absorption near the edge was often only half the measured."}, "notes": ["If p, d or f levels of Tl form a band edge, spin–orbit coupling mixes them, which can shrink the spread between polarisations.", "The onsets share the error of HSE06's gap. In our tests on ten halides of Tl or Pb, HSE06 without spin–orbit coupling missed the measured gap by 0.3 eV on average, either way.", "In our tests on five halides of Tl or Pb, HSE06's gap with the coupling was 0.4 to 1.0 eV narrower than the measured one.", "Coordinates of k are in the reciprocal axes of the conventional cell.", "The remaining notes are on the crystal's structure and ground state.", "Without spin–orbit coupling, the gap in r²SCAN+rVV10 of a halide of Tl or Pb is typically about 10% too narrow.", "With spin–orbit coupling a gap in r²SCAN+rVV10 is usually too narrow, so it needn't be nearer the real one than the gap without."], "caution": "Some of these results are doubtful; see the notes after them.", "values": {"refractive_index_at_long_wavelengths": 1.8, "electronic_permittivity": 3.26, "refractive_index_at_589_nm": 1.85, "refractive_index_at_589_nm_by_polarisation": {"across c": 1.84, "along c": 1.88}, "birefringence_at_long_wavelengths": 0.027, "birefringence_at_589_nm": 0.033, "abbe_number": 23, "onset_of_direct_absorption_at_1_per_μm_eV": 4.41, "onset_above_band_gap_eV": 0.14, "onset_of_direct_absorption_at_10_per_μm_eV": 4.91, "direct_absorption_at_589_nm_per_μm": 0, "efficiency_of_an_ideal_solar_cell_0.5_μm_thick_by_direct_absorption_percent": 0.0}, "structure": {"cell": {"a": 9.471, "c": 22.509}, "sites": [["Rb", "9d", 0.5, 0, 0.5], ["Tl", "9e", 0.5, 0, 0], ["Mg", "3b", 0, 0, 0.5], ["Br", "6c", 0, 0, 0.2522], ["Br", "18h", 0.1356, 0.8644, 0.57]], "relaxed_in": "r²SCAN+rVV10", "starting_structure": "a calculated one from the Alexandria database"}, "ground_state": {"method": "r²SCAN+rVV10", "program": "dft", "energy_above_hull_meV_per_atom": 52, "magnetic_order": "none"}, "notes_on_the_results": {"notes": ["Every transition is moved up by 0.50 eV, which makes the least direct gap 4.27 eV, as in HSE06. That is also its band gap.", "The transition across r²SCAN+rVV10's least direct gap, at the zone-boundary point k = (0, 0, 1.5), is allowed: its Kane energy 2|p|²/m is 1.47 eV, as a mean over polarisations (0.00 across c and 4.4 along c). That is summed over the 3 transitions within about 0.03 eV of the lowest.", "Some polarisation reaches 1 per μm at 4.29 eV, and at 4.72 eV all of them do, a spread of 0.42 eV. By axis, it is first reached at 4.72 eV across c and 4.29 eV along c.", "Up to 11 eV, the mean ε₂, smoothed by 0.1 eV, has peaks of 4.7 at 5.8 eV, 5.7 at 6.6 eV, 3.8 at 7.3 eV and 3.1 at 10.5 eV.", "Spin–orbit coupling, which is left out, narrows the least direct gap by 0.28 eV, and may move the onsets by as much."]}, "run_times": {"this_property": ["HSE06 single point with band energies (15 atoms, 2×2×2 k-mesh, bands at 2 k-points): 25 s on 16 vCPUs (Intel Xeon).", "r²SCAN+rVV10 single point with independent-particle optics (15 atoms, 3×3×3 k-mesh, 164 bands, k·p interpolation between the k-points): 87 s on 4 vCPUs (Intel Xeon).", "r²SCAN+rVV10 single point with independent-particle optics (15 atoms, 3×3×3 k-mesh, 1 k-point for the optics, 45 empty bands): 50 s on 4 vCPUs (Intel Xeon).", "Together these used 16 vCPU-minutes."]}}